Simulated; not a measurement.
{"formula": "Ca2CrNi3P4", "space_group": "P-4m2", "property": "electric field gradients and quadrupole couplings", "method": {"name": "r²SCAN", "program": "our DFT code", "known_error": "In our tests on 74 crystals, none a known magnet or with a U, 83 quadrupole couplings lay typically 10% from the measured ones, but small ones can be far off, and in four salts with nearly degenerate d orbitals Fe's Mössbauer splittings were mostly 1.6 to 3 times too large."}, "notes": ["The gradients are for atoms at rest. Vzz is the tensor's principal value of largest size. A coupling is the size of eQVzz/h, for the isotope's tabulated quadrupole moment Q (Stone, IAEA, INDC(NDS)-0833, 2021). A site's number counts its element's sites in the structure's order.", "The gradients are those of the magnetic state, whose order, uneven filling of the orbitals or slight distortion can give a site a gradient or an asymmetry that the structure's symmetry forbids. Where it makes a site's atoms differ, the largest is given. An NQR line leaves out the hyperfine field of that order, which would split it.", "The remaining notes are on the crystal's structure and ground state.", "r²SCAN puts the magnetic metals Cr, Fe and Co too low in energy beside many of their compounds, so one that has been made can seem unstable, most of all where that element is among its competing phases.", "r²SCAN can give a metal moments that are too large, or that the real one lacks, and can choose the wrong order."], "caution": "Some of these results are doubtful; see the notes after them.", "values": {"sites": {"Ca": {"Vzz_1e21_V_per_m2": 0.45, "asymmetry": 0.28, "Vzz_axis": "along c (towards a neighbouring Ni)", "isotope": "43Ca", "quadrupole_coupling_size_MHz": 0.448, "highest_NQR_line_MHz": 0.095}, "Cr": {"Vzz_1e21_V_per_m2": -1.36, "asymmetry": 0.0, "isotope": "53Cr", "quadrupole_coupling_size_MHz": 4.93, "highest_NQR_line_MHz": 2.46}, "Ni1": {"Vzz_1e21_V_per_m2": -3.39, "asymmetry": 0.0, "isotope": "61Ni", "quadrupole_coupling_size_MHz": 13.3, "highest_NQR_line_MHz": 6.64}, "Ni2": {"Vzz_1e21_V_per_m2": -2.42, "asymmetry": 0.2, "isotope": "61Ni", "quadrupole_coupling_size_MHz": 9.48, "highest_NQR_line_MHz": 4.77}, "P1": {"Vzz_1e21_V_per_m2": -6.27, "asymmetry": 0.0}, "P2": {"Vzz_1e21_V_per_m2": -6.63, "asymmetry": 0.0}, "P3": {"Vzz_1e21_V_per_m2": 2.61, "asymmetry": 0.73}}}, "structure": {"cell": {"a": 3.958, "c": 9.491}, "sites": [["Ca", "2g", 0, 0.5, 0.2627], ["Cr", "1a", 0, 0, 0], ["Ni", "1b", 0.5, 0.5, 0], ["Ni", "2g", 0, 0.5, 0.6137], ["P", "1c", 0.5, 0.5, 0.5], ["P", "1d", 0, 0, 0.5], ["P", "2g", 0, 0.5, 0.8582]], "relaxed_in": "r²SCAN", "starting_structure": "a calculated one from the Alexandria database"}, "ground_state": {"method": "r²SCAN", "program": "our DFT code", "energy_above_hull_meV_per_atom": 47, "magnetic_order": "ferrimagnetic"}, "notes_on_the_results": {"notes": ["The gradient at Ni1 and Ni2 is less sure than the known error says. In our repeats of gradients over 0.3 × 10²¹ V/m² that passed our other checks, our DFT code's and VASP's sizes differed by over a quarter at 17 of 48 sites of Ni and 12 of 44 of Ir, against 4% of all others.", "At Cr, Ni1, Ni2, P1, P2 and P3, a coarser mesh of k-points may change the gradient by up to a quarter, or by 0.04 × 10²¹ V/m² where it is small."]}, "run_times": {"this_property": ["Our DFT code, r²SCAN single point with electric field gradients, 2 runs (10 atoms, spin-polarised): 45 s (1,280 k-points) and 2.2 min (2,700 k-points) on 16 vCPUs (AMD EPYC)."]}}